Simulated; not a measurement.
{"formula": "SnO", "space_group": "Pmn2_1", "property": "orbital make-up of the electronic states", "method": {"name": "r²SCAN+rVV10, with Löwdin's projections of the states", "program": "our DFT code", "known_error": "In our tests on 61 crystals, our DFT code and VASP agreed within 0.05 eV on a centre and 1 point on a share nine times in ten, but another choice of orbitals often changes a share by 10 to 60% of itself, and typically moves a centre by 0.1 eV, or by 0.3 for an early metal's d and 0.7 for a metal's p."}, "notes": ["Our DFT code projects the states on free atoms' orbitals, made orthogonal by Löwdin's method, and our own script averages over energy, so counts and shares are approximate.", "A shell's centre is the mean energy of the middle 80% of its filled states, over all its element's atoms, and its marks are the means around their 10% and 90% points. Its count includes its share of the bonds, so a formally empty shell has one too.", "What a shell has below the lowest energy that is counted, as in the 2s bands of N, O and F, is left out, so its count can be short.", "Energies are from the valence-band top, and states are counted down to −12 eV, or −17 for Sn 5s. A shell may have gaps between its marks, so its centre is a mean and needn't be a level. Weight in a distant band can pull a mark far out, and the centre too.", "The shares of the highest filled and the lowest empty state are means over any states that are degenerate with them. Those within 0.3 eV can differ, since a flatter band nearby can outweigh that state.", "The rest of the states lies in shells that aren't named, such as most elements' outer s, or in no orbital, as between the atoms.", "These states are calculated without spin–orbit coupling, which would split Sn 5p.", "The remaining notes are on the crystal's structure and ground state.", "A real form can lie above another if it is made at high pressure or temperature. DFT can also misrank two forms, as r²SCAN puts rutile above anatase, and hcp Co above bcc.", "The gap in r²SCAN+rVV10 is typically 20 to 30% too narrow, by our tests."], "caution": "The crystal's structure or ground state is in some doubt; see the notes after the results.", "structure": {"cell": {"a": 3.303, "b": 5.757, "c": 4}, "sites": [["Sn", "2a", 0, 0.2295, 0], ["O", "2a", 0, 0.8935, 0.2154]], "relaxed_in": "r²SCAN+rVV10", "starting_structure": "a calculated one from the Materials Project"}, "values": {"filled_shells": {"Sn 5s": {"electrons_per_atom": 1.5, "centre_eV": -4.75, "lower_mark_eV": -8.0, "upper_mark_eV": -0.7}, "Sn 5p": {"electrons_per_atom": 1.3, "centre_eV": -3.25, "lower_mark_eV": -6.2, "upper_mark_eV": -0.8}, "O 2p": {"electrons_per_atom": 5.0, "centre_eV": -4.04, "lower_mark_eV": -7.4, "upper_mark_eV": -1.6}}, "shares_within_0.3_eV_of_the_valence_band_top_percent": {"O 2p": 38, "Sn 5s": 35, "Sn 5p": 25, "the rest": 1}, "shares_within_0.3_eV_of_the_conduction_band_bottom_percent": {"Sn 5p": 72, "O 2p": 10, "Sn 5s": 2, "the rest": 17}, "shares_of_the_highest_filled_state_percent": {"O 2p": 43, "Sn 5s": 33, "Sn 5p": 22, "the rest": 1}, "shares_of_the_lowest_empty_state_percent": {"Sn 5p": 74, "O 2p": 8, "the rest": 18}}, "ground_state": {"method": "r²SCAN+rVV10", "program": "our DFT code", "energy_above_hull_meV_per_atom": 130, "magnetic_order": "none"}, "notes_on_the_results": {"notes": ["The remaining notes are on the crystal's structure and ground state.", "Another structure of this formula, a measured one (COD 1100021) in space group P4/nmm, lies 91 meV per atom below the crystal."]}, "run_times": {"this_property": ["Our DFT code, r²SCAN+rVV10 single point with density of states (4 atoms, 280 k-points, 2,380-point k-mesh for the density of states): 16 s on 4 vCPUs (AMD EPYC)."]}}